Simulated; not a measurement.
{"formula": "VCr4Ir5", "space_group": "P4/mmm", "property": "relaxed structure and formation energy", "method": {"name": "r²SCAN", "program": "dft", "known_error": "On magnetic metals in our tests, it missed measured formation enthalpies by 0.08 eV per atom and volumes by 2% on average. Its competing phases and elements may have used any of our builds. Put on one zero, their energies agreed within 0.13 meV per atom in nine of ten, but about one magnetic run in fifty ended in another state."}, "notes": ["A learned potential took the relaxation's first steps, and DFT finished it. No distortion of lower symmetry was looked for, except any that an order of spins or orbitals brings, so the crystal may be unstable against one.", "The values with spin–orbit coupling rest on a further run, with no atom moved and the spins started along c. All the others leave it out.", "The hull is built from a list of measured and predicted phases of these elements, in the same method. Most of those were relaxed by a learned potential and then loosely by DFT, which in a few left the potential's cell as it was.", "In our tests the cohesive energies of 22 transition metals missed by 0.4 eV per atom on average, and a compound carries its elements' errors in proportion.", "The states at the Fermi level are averaged over about 0.1 eV.", "A label such as Cr1 counts that element's sites, in the structure's order.", "The formation energy is relative to bcc V, antiferromagnetic bcc Cr and fcc Ir.", "Our list of phases has no other structure of this formula, so none was compared.", "r²SCAN puts the magnetic metals Cr, Fe and Co too low in energy beside many of their compounds, so one that has been made can seem unstable, most of all where that element is among its competing phases. In our tests, the formation energies of CoSb, Co₂P, Zr₂Co, HfCo₂, FeGe, FeSi and Cr₃Si lay about 0.1 to 0.2 eV per atom above measured ones, but those of Pt's alloys with Cr or Fe (CrPt₃, FePt, FePt₃ and Fe₃Pt) lay about as far below.", "r²SCAN can give a metal moments that are too large, or that the real one lacks, and can choose the wrong order.", "r²SCAN's large moments on Cr made several metals' volumes over 5% too large in our tests."], "caution": "Some of these results are doubtful; see the notes after them.", "structure": {"cell": {"a": 2.72, "c": 18.427}, "sites": [["V", "1a", 0, 0, 0], ["Cr", "2g", 0, 0, 0.1996], ["Cr", "2g", 0, 0, 0.3999], ["Ir", "1d", 0.5, 0.5, 0.5], ["Ir", "2h", 0.5, 0.5, 0.0976], ["Ir", "2h", 0.5, 0.5, 0.2996]], "relaxed_in": "r²SCAN", "before_relaxation": {"source": "a calculated one from the Alexandria database", "space_group": "P4/mmm", "cell": {"a": 2.684, "c": 18.527}, "sites": [["V", "1a", 0, 0, 0], ["Cr", "2g", 0, 0, 0.201], ["Cr", "2g", 0, 0, 0.4006], ["Ir", "1d", 0.5, 0.5, 0.5], ["Ir", "2h", 0.5, 0.5, 0.1049], ["Ir", "2h", 0.5, 0.5, 0.3023]]}}, "values": {"formation_energy_eV_per_atom": -0.301, "energy_above_hull_meV_per_atom": 20, "cohesive_energy_eV_per_atom": 5.73, "band_gap_eV": 0.0, "states_at_fermi_level_per_eV_per_atom": 1.13, "unenhanced_sommerfeld_coefficient_mJ_per_K2_per_mol_of_atoms": 2.65, "density_g_per_cm3": 14.86, "volume_Å3_per_atom": 13.64, "magnetic_order": "antiferromagnetic", "kind_of_order_is_decided_in_this_method": false, "net_moment_μB_per_formula_unit": 0.0, "formation_energy_with_spin_orbit_eV_per_atom": -0.302, "band_gap_with_spin_orbit_eV": 0.0, "states_at_fermi_level_with_spin_orbit_per_eV_per_atom": 1.14, "dimensions_of_bonding": 3, "is_polar": false, "nearest_neighbours_Å": {"V–Ir": 2.63, "Cr–Ir": 2.66}, "neighbours": {"V": "8 Ir at 2.63 Å and 4 V at 2.72 Å [cuboctahedron]", "Cr1": "8 Ir (4 at 2.66 and 4 at 2.69 Å) and 4 Cr at 2.72 Å [cuboctahedron]", "Cr2": "8 Ir (4 at 2.66 and 4 at 2.67 Å) and 4 Cr at 2.72 Å [cuboctahedron]", "Ir1": "8 Cr at 2.66 Å and 4 Ir at 2.72 Å [cuboctahedron]", "Ir2": "4 V at 2.63 Å, 4 Cr at 2.69 Å and 4 Ir at 2.72 Å [cuboctahedron]", "Ir3": "8 Cr (4 at 2.66 and 4 at 2.67 Å) and 4 Ir at 2.72 Å [cuboctahedron]"}, "shortest_distances_of_other_pairs_Å": {"V–Cr": 3.68}, "lowest_mixture_of_other_formulas": [{"formula": "CrIr", "space_group": "Pmma", "share_of_atoms": 0.4, "formation_energy_eV_per_atom": -0.249, "structure_is_by_analogy": true}, {"formula": "VIr3", "space_group": "P6_3/mmc", "share_of_atoms": 0.4, "formation_energy_eV_per_atom": -0.554, "structure_is_from": "the Materials Project"}, {"formula": "Cr", "share_of_atoms": 0.2}], "energy_above_that_mixture_meV_per_atom": 20}, "notes_on_the_results": {"notes": ["The VIr₃ in the mixture lies 19 meV per atom below a measured form, which is in space group Pm-3m (COD 1538096).", "The magnetic order is undecided, since the lowest states are too close to rank with confidence."]}, "run_times": {"relaxation_and_ground_state": ["The learned potential PET-OMat, first guess at the structure, which DFT may not use (10 atoms): 11 s on 4 vCPUs (AMD EPYC).", "r²SCAN single point, 9 runs (10 atoms): from 22 s (72 k-points, spin-polarised) to 77 s (392 k-points, spin-polarised, light settings) on 4 vCPUs (Intel Xeon), summing to 7.0 min.", "r²SCAN single point, 24 runs (spin-polarised): from 10 s (20 atoms, 196 k-points, light settings) to 55 s (20 atoms, 324 k-points) on 16 vCPUs, summing to 9.2 min.", "r²SCAN relaxation, 8 runs: from 15 s (10 atoms, 507 k-points, 7 steps) to 49 s (20 atoms, 200 k-points, spin-polarised, 6 steps) on 16 vCPUs, summing to 3.7 min.", "r²SCAN single point with band energies (20 atoms, 324 k-points, bands at 111 k-points, spin-polarised): 82 s on 16 vCPUs (Intel Xeon).", "r²SCAN single point with density of states (20 atoms, 98 k-points, 784-point k-mesh for the density of states, spin-polarised): 17 s on 16 vCPUs (AMD EPYC).", "r²SCAN+SOC single point with density of states (20 atoms, 98 k-points, 784-point k-mesh for the density of states): 1.9 min on 16 vCPUs (Intel Xeon).", "Together these used 4.9 vCPU-hours."]}}